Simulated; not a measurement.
{"formula": "C6H17GeN3S3", "space_group": "P-1", "property": "band gap under pressure", "method": {"name": "r²SCAN+rVV10, from cells of slightly less and more volume with the shape and atoms relaxed, at 0 K", "program": "dft", "known_error": "In our tests of r²SCAN on nine mostly stiff crystals without moments, the gap's dE/d ln V was on average 1.0 eV from the measured one and its dE/dP 7 meV per GPa, though a soft crystal's error per GPa can be many times that."}, "notes": ["Its molecules, chains or layers are only weakly bound to one another, so the modulus, and any slope per GPa, is rough.", "The remaining notes are on the crystal's structure and ground state.", "In a crystal of molecules, the gap in r²SCAN+rVV10 was typically 35 to 45% narrower than by G₀W₀ in our tests."], "caution": "Some of these results are doubtful; see the notes after them.", "structure": {"cell": {"a": 7.407, "b": 8.076, "c": 10.282, "alpha": 73.72, "beta": 76.42, "gamma": 89.21}, "sites": [["N", "2i", 0.0542, 0.2967, 0.1547], ["N", "2i", 0.1741, 0.9342, 0.2774], ["N", "2i", 0.3477, 0.6932, 0.4653], ["H", "2i", 0.0399, 0.609, 0.8287], ["H", "2i", 0.038, 0.8888, 0.1296], ["H", "2i", 0.0709, 0.2158, 0.6081], ["H", "2i", 0.0772, 0.5851, 0.5652], ["H", "2i", 0.104, 0.6694, 0.31], ["H", "2i", 0.1179, 0.8466, 0.9121], ["H", "2i", 0.1395, 0.9117, 0.7296], ["H", "2i", 0.1309, 0.3429, 0.0512], ["H", "2i", 0.1429, 0.2856, 0.2212], ["H", "2i", 0.114, 0.8052, 0.558], ["H", "2i", 0.2164, 0.0543, 0.0619], ["H", "2i", 0.3742, 0.5957, 0.4156], ["H", "2i", 0.4178, 0.8306, 0.1796], ["H", "2i", 0.4004, 0.6554, 0.554], ["H", "2i", 0.4062, 0.1612, 0.6504], ["H", "2i", 0.4418, 0.0466, 0.1831], ["H", "2i", 0.4174, 0.9536, 0.4347], ["Ge", "2i", 0.4657, 0.5152, 0.8512], ["C", "2i", 0.0404, 0.8706, 0.8313], ["C", "2i", 0.0791, 0.7699, 0.3655], ["C", "2i", 0.1021, 0.996, 0.1523], ["C", "2i", 0.1428, 0.71, 0.4996], ["C", "2i", 0.3752, 0.9197, 0.2437], ["C", "2i", 0.4457, 0.8604, 0.3744], ["S", "2i", 0.2274, 0.3939, 0.8184], ["S", "2i", 0.3494, 0.3443, 0.3455], ["S", "2i", 0.3767, 0.6695, 1.0075]], "relaxed_in": "r²SCAN+rVV10", "starting_structure": "a measured one from the Crystallography Open Database"}, "values": {"gap_slope_with_pressure_meV_per_GPa": -49.7, "gap_slope_with_log_volume_eV": 0.7, "least_direct_gap_slope_with_log_volume_eV": 1.09, "hydrostatic_bulk_modulus_GPa": 14.1}, "ground_state": {"method": "r²SCAN+rVV10", "program": "dft", "energy_above_hull_meV_per_atom": 87, "band_gap_eV": 3.22, "magnetic_order": "none"}, "notes_on_the_results": {"notes": ["With 2% less and more volume (steps of 0.02 in ln V), and the shape and atoms relaxed, the pressure changes by +0.30 and −0.26 GPa, which is a bulk modulus of 14.1 GPa. Each 1% of volume changes a by 0.46%, b by 0.17% and c by 0.29%, and the angles too.", "The r²SCAN+rVV10 gap changes by −14 meV when squeezed and by +14 meV when stretched, so dE/d ln V is 0.70 eV and dE/dP is −49.7 meV per GPa.", "The least direct gap changes by −22 meV when squeezed and by +21 meV when stretched, so its dE/d ln V is 1.09 eV and its dE/dP is −77.7 meV per GPa.", "A slope of under 1 eV in the volume is within the method's error, so even its sign is unsure."]}, "run_times": {"this_property": ["r²SCAN+rVV10 relaxation in a fixed cell, 11 runs (60 atoms, 75 k-points): from 12 s (1 step) to 2.7 min (7 steps) on 16 vCPUs, summing to 14 min.", "r²SCAN+rVV10 single point with band energies, 3 runs (60 atoms, 18 k-points, bands at 63 k-points): 24 to 33 s each on 16 vCPUs (Intel Xeon), summing to 84 s.", "Together these used 4.2 vCPU-hours."]}}